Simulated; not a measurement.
{"formula": "Mg3CuGa3", "space_group": "C2/m", "property": "orbital make-up of the electronic states", "method": {"name": "r²SCAN, with Löwdin's projections of the states", "program": "our DFT code", "known_error": "In our tests on 61 crystals, our DFT code and VASP agreed within 0.05 eV on a centre and 1 point on a share nine times in ten, but another choice of orbitals often changes a share by 10 to 60% of itself, and typically moves a centre by 0.1 eV, or by 0.3 for an early metal's d and 0.7 for a metal's p."}, "notes": ["Our DFT code projects the states on free atoms' orbitals, made orthogonal by Löwdin's method, and our own script averages over energy, so counts and shares are approximate.", "A shell's centre is the mean energy of the middle 80% of its filled states, over all its element's atoms, and its marks are the means around their 10% and 90% points. Its count includes its share of the bonds, so a formally empty shell has one too.", "Energies are from the Fermi level, and states are counted down to −12 eV, or −17 for Ga 4s and Ga 4p. A shell may have gaps between its marks, so its centre is a mean and needn't be a level. Weight in a distant band can pull a mark far out, and the centre too.", "Densities of states are of both spins, and are converged to about 5%, except beside narrow peaks and in dips. Those at the Fermi level are averaged over about 0.1 eV, so beside a steep edge they take in its tail.", "The rest of the states lies in shells that aren't named, such as most elements' outer s, or in no orbital, as between the atoms. Most metals' empty p shells aren't projected on, so their neighbours' counts and shares take in part of that weight."], "structure": {"cell": {"a": 9.688, "b": 4.141, "c": 13.389, "beta": 108.23}, "sites": [["Mg", "4i", 0.0284, 0, 0.3831], ["Mg", "4i", 0.1032, 0, 0.9196], ["Mg", "4i", 0.2378, 0, 0.2313], ["Cu", "4i", 0.2602, 0, 0.6098], ["Ga", "4i", 0.3596, 0, 0.4559], ["Ga", "4i", 0.386, 0, 0.9225], ["Ga", "4i", 0.4745, 0, 0.7638]], "relaxed_in": "r²SCAN", "starting_structure": "a calculated one from the Alexandria database"}, "values": {"filled_shells": {"Cu 3d": {"electrons_per_atom": 9.7, "centre_eV": -3.66, "lower_mark_eV": -4.4, "upper_mark_eV": -2.9}, "Ga 4s": {"electrons_per_atom": 1.4, "centre_eV": -6.43, "lower_mark_eV": -9.2, "upper_mark_eV": -1.9}, "Ga 4p": {"electrons_per_atom": 3.0, "centre_eV": -2.87, "lower_mark_eV": -6.7, "upper_mark_eV": -0.6}}, "states_at_the_fermi_level_per_eV_per_atom": 0.31, "mean_states_per_eV_per_atom_in_ranges_from_the_fermi_level": {"−1.5 to 0 eV": 0.37, "−0.3 to 0 eV": 0.3, "0 to 0.3 eV": 0.3, "0 to 1.5 eV": 0.27}, "shares_at_the_fermi_level_percent": {"Ga 4p": 69, "Ga 4s": 8, "Cu 3d": 4, "the rest": 20}, "states_at_the_fermi_level_per_eV_per_atom_of_its_element": {"Cu 3d": 0.084, "Ga 4s": 0.055, "Ga 4p": 0.5}}, "ground_state": {"method": "r²SCAN", "program": "our DFT code", "energy_above_hull_meV_per_atom": 30, "magnetic_order": "none"}, "notes_on_the_results": {"notes": ["Within 1.5 eV of the Fermi level the density of states, per eV and atom and averaged over about 0.1 eV, is highest (0.44) at −1.30 eV. Within 1.5 eV of the Fermi level it is lowest (0.24) at +0.95 eV."]}, "run_times": {"this_property": ["Our DFT code, r²SCAN single point with density of states (14 atoms, 10×10×10 k-mesh, 18×18×18 k-mesh for the density of states): 3.7 min on 16 vCPUs (AMD EPYC)."]}}